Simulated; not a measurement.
{"molecule": "Te(SH)2", "what": "The cross section and rate for the ionisation of bis(sulfanyl)tellurium by electrons, with its polarisability, in the gas", "formula": "H2S2Te", "ligands": {"SH": "sulfanyl"}, "about": "Each species is calculated as one molecule in vacuum, in its lowest form found. Molecules are chosen to fill series, and some have never been made.", "series": ["The ions of M(SH)2, in the gas", "The ions of Te(SH)X, in the gas", "The ions of TeX2, in the gas", "The ions of TeH₂₋ₙ(SH)ₙ, in the gas", "The ions of TeMe₂₋ₙ(SH)ₙ, in the gas", "The ions of TeCl₂₋ₙ(SH)ₙ, in the gas"], "method": {"structure": "The lowest form found of the neutral, a singlet, from starts that the learned potential OrbMol-v2 proposed. It was relaxed in ωB97X-D3(BJ), in PySCF.", "cross_section": "The binary-encounter-Bethe (BEB) model of Kim and Rudd (Phys. Rev. A 50, 3954), a formula with no fitted constant, on the binding and kinetic energies of Hartree–Fock orbitals from PySCF 2.15.1. Those are in def2-TZVP. The level with the largest share (93%) of the orbital that ωB97X-D3(BJ)'s ion lacks is moved to ωB97M-V's vertical ionisation energy, as is any that lies above that, and the others keep Hartree–Fock's energies, which are often too deep. The rates depend strongly on those levels, so they're rougher than the peak. It's the total over all the ions that a collision gives, but leaves out excitation followed by autoionisation. Orbitals of like energies are listed together. Atoms beyond Ne have that basis uncontracted, and SBKJC core potentials, after Huo and Kim (Chem. Phys. Lett. 319, 576). Ionisation from those cores is left out.", "on_G₀W₀'s_levels": "The same sum, on ωB97X-D3(BJ)'s orbitals in that basis, with their binding energies from PySCF's G₀W₀ (density-fitted, by analytic continuation), and with no level moved. Each estimates a band of the photoelectron spectrum, without spin–orbit coupling, though beyond about 20 eV a real band often breaks up into satellites. Levels that DFT puts deeper than 40 eV only keep DFT's energies, and are marked so. A level's make-up is Löwdin's, in the free atoms' orbitals.", "dipole_and_polarisability": "ωB97M-V without its VV10 term, in PySCF, with all electrons in x2c-TZVPPall and diffuse functions. The polarisability is the electronic part alone, from the dipole in small static fields."}, "checks_against_measurements": ["On 13 measured peak cross sections of main-group molecules (etchants, CO2 and halides of Si, Ga, Ge and Sn), BEB on Hartree–Fock's levels is off by a mean of 1.54 Å² (20.6%), and it misses the limits that were set beforehand (20% in values, 50% in their differences, and 85% of those with the right sign). Its mean signed error is -9.8%, and its largest is 3.71 Å². Its differences between related molecules are 38% off, and 10 of the 11 that are clearly not zero have the right sign. On those 13, BEB on G₀W₀'s levels is off by 22.7%, and misses the limits too. On 7 more (alcohols, oxides of nitrogen and C2H2), which are too few to judge, the two are off by 12.5% and 20.6%, or 16.1% and 19.5% with a rough value for SiMe4.", "The rates, and the cross sections away from the peak, aren't checked.", "On 240 measured photoelectron bands up to 20 eV, of 50 small closed-shell molecules with no metal (matched in order), G₀W₀ is off by a mean of 0.24 eV (1.6%) and at most 1.0 eV, which passes the limit of 3% that was set beforehand. On 58 measured first bands of closed shells, many with heavy atoms, G₀W₀ is off by a mean of 0.15 eV (1.3%) and at most 0.5 eV, which passes the limit of 3% that was set beforehand. Radicals' aren't checked.", "On 16 measured polarisabilities (of hydrides, halides, three metallocenes and OsO4), ωB97M-V is off by a mean of 0.31 Å³ (3.6%), which passes the limit of 6% that was set beforehand, as do its trends. It had no case like this one, so this counts as unchecked."], "vertical_ionisation_energy_eV": {"ωB97M-V": 8.79, "PBE0-D3(BJ)": 8.74, "r²SCAN-D4": 8.68, "B2GP-PLYP-D3(BJ)": 8.75, "CCSD(T)": 8.79}, "Hartree–Fock_orbitals_[binding_eV,kinetic_eV,electrons]": [[8.9, 13.6, 2, "moved to the ionisation energy"], [10.2, 18.6, 4], [12.3, 14.9, 2], [12.8, 16.4, 2], [14.7, 18.2, 2], [15.6, 17.4, 2], [21.0, 12.7, 2], [26.2, 11.9, 2], [27.5, 9.8, 2]], "BEB_cross_section_Å²": {"10 eV": 0.345, "12 eV": 1.49, "15 eV": 3.63, "20 eV": 6.92, "30 eV": 10.7, "50 eV": 13.0, "70 eV": 12.9, "100 eV": 11.9, "200 eV": 8.72, "500 eV": 4.8, "1000 eV": 2.83}, "its_peak": {"eV": 58, "Å²": 13.1}, "BEB_rate_coefficient_for_Maxwellian_electrons_m³_per_s": {"kT = 2 eV": {"value": 7.2e-16, "with_the_methods'_highest_and_lowest_ionisation_energies": [7.2e-16, 7.5e-16]}, "kT = 3 eV": {"value": 4.9e-15, "with_the_methods'_highest_and_lowest_ionisation_energies": [4.9e-15, 5e-15]}, "kT = 5 eV": {"value": 2.6e-14, "with_the_methods'_highest_and_lowest_ionisation_energies": [2.6e-14, 2.7e-14]}, "kT = 10 eV": {"value": 1.1e-13, "with_the_methods'_highest_and_lowest_ionisation_energies": [1.1e-13, 1.2e-13]}}, "on_G₀W₀'s_levels": {"G₀W₀_levels_[binding_eV,kinetic_eV,electrons,make-up]": [[8.7, 14.0, 2, "88% Te 5p"], [9.7, 19.5, 2, "99% S 3p"], [9.9, 18.3, 2, "84% S 3p"], [11.7, 15.0, 2, "60% S 3p, 31% Te 5p"], [12.3, 16.4, 2, "67% S 3p, 24% Te 5p"], [13.9, 18.2, 2, "55% S 3p, 22% H 1s"], [14.7, 17.3, 2, "54% S 3p, 24% H 1s"], [18.9, 13.1, 2, "54% Te 5s"], [22.6, 12.1, 2, "73% S 3s"], [23.6, 9.6, 2, "55% S 3s, 25% Te 5s"]], "BEB_cross_section_Å²": {"10 eV": 0.441, "12 eV": 1.78, "15 eV": 4.24, "20 eV": 7.79, "30 eV": 12.0, "50 eV": 14.3, "70 eV": 14.1, "100 eV": 12.9, "200 eV": 9.39, "500 eV": 5.14, "1000 eV": 3.03}, "its_peak": {"eV": 56, "Å²": 14.4}, "BEB_rate_coefficient_for_Maxwellian_electrons_m³_per_s": {"kT = 2 eV": 8.6e-16, "kT = 3 eV": 5.7e-15, "kT = 5 eV": 3e-14, "kT = 10 eV": 1.3e-13}, "agreement": "Its first level, at 8.70 eV, is 1% below ωB97M-V's vertical ionisation energy. Its peak is 10% above that on Hartree–Fock's levels, and its rate at kT = 3 eV is 17% above theirs."}, "in_ωB97M-V": {"dipole_moment_D": 0.49, "mean_polarisability_Å³": 12.8}, "atoms_in_ωB97X-D3(BJ)_Å": "Te 0.000 0.000 0.000; S -2.295 -0.256 -0.477; H -2.400 0.761 -1.343; S 0.992 -1.263 -1.726; H 0.952 -2.452 -1.110", "run_times": ["ωB97X-D3(BJ) relaxations of a neutral species, with its vibrations, and its single points in four functionals and with spin–orbit coupling, and its ions at that structure, its Hartree–Fock orbitals and its dipole in small fields, in PySCF (5 atoms): 161 s on 4 vCPUs (AMD EPYC).", "ωB97X-D3(BJ) single points of a neutral and its cation, with the neutral's Hartree–Fock orbitals and G0W0 levels, in PySCF (5 atoms): 29 s on 4 vCPUs (AMD EPYC)."]}